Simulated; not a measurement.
{"formula": "Ag2PbNpCl8", "space_group": "P-1", "property": "Bader charges", "method": {"name": "r²SCAN+U (U = 1 eV on Np), with Bader's analysis of the density", "program": "our DFT code", "known_error": "In our tests on over 100 crystals, our DFT code's and VASP's mean charges of an element differed by 0.01 e in the median, and by about 0.3 e at most, in perchlorates, where our DFT code's match a calculation with all the electrons."}, "notes": ["Sites are numbered by element in the order of the structure's list, and are given only where an element's atoms differ by 0.05 e or more.", "A Bader charge is not an oxidation state: in a salt it's usually smaller, and in an alloy it also counts how the atoms share the space.", "Our own script averages the atoms' charges, and gives any maximum of the density on a bond between two like atoms of a non-metal or metalloid to those atoms.", "The values leave out spin–orbit coupling.", "The remaining notes are on the crystal's structure and ground state.", "The ground state's moments on neptunium are the spins alone, without the orbital moments that spin–orbit coupling brings. The real moments on neptunium, and their order, may be quite different, or they may vanish.", "r²SCAN+U can choose the wrong magnetic order, or give one to a crystal that really has none."], "caution": "The crystal's structure or ground state is in some doubt; see the notes after the results.", "values": {"mean_charges_e": {"Ag": 0.61, "Pb": 1.36, "Np": 2.34, "Cl": -0.61}, "charges_of_unlike_sites_e": {"Cl1": -0.64, "Cl2": -0.62, "Cl3": -0.58, "Cl4": -0.62}, "mean_basin_volumes_Å3": {"Ag": 23.3, "Pb": 25.2, "Np": 18.5, "Cl": 32.1}}, "structure": {"cell": {"a": 6.582, "b": 6.631, "c": 8.55, "alpha": 106.83, "beta": 89.4, "gamma": 100.58}, "sites": [["Ag", "2i", 0.4995, 0.6807, 0.1995], ["Pb", "1a", 0, 0, 0], ["Np", "1b", 0, 0, 0.5], ["Cl", "2i", 0.0921, 0.742, 0.2154], ["Cl", "2i", 0.1309, 0.7813, 0.6754], ["Cl", "2i", 0.3656, 0.2337, 0.5127], ["Cl", "2i", 0.4026, 0.256, 0.0703]], "relaxed_in": "r²SCAN+U (U = 1 eV on Np)", "starting_structure": "a calculated one from the Alexandria database"}, "ground_state": {"method": "r²SCAN+U", "program": "our DFT code", "energy_above_hull_meV_per_atom": 37, "magnetic_order": "ferromagnetic", "kind_of_order_is_decided_in_this_method": false}, "notes_on_the_results": {"notes": ["The remaining notes are on the crystal's structure and ground state.", "The magnetic order is undecided, since the lowest states are too close to rank with confidence.", "The gap depends on the order: in r²SCAN+U and on the same k-points, another state, with opposed spins and no net moment, has a gap that is 0.06 eV wider."]}, "run_times": {"this_property": ["Our DFT code, r²SCAN+U single point with Bader charges (12 atoms, 120 k-points, spin-polarised): 93 s on 16 vCPUs (Intel Xeon)."]}}